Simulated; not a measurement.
{"fragment": "SiH", "formula": "SiH", "covered_by": "Si*, 24 in the cell, or 17.6 a nm²", "face": "C54-TiSi₂(111)", "about": "Part of a network of reactions for the thermal atomic layer deposition of TiSi2 on itself. The slab was cut from the crystal at rev-vdW-DF2's lattice (a = 4.805, b = 8.267, c = 8.541 Å), and is 6.9 Å thick, with its lowest 42% of atoms held and Si outermost. In rev-vdW-DF2 it had the lowest surface energy of 26 endings of 9 low-index faces that aren't polar, each in its smallest cell, at chemical potentials midway between those of the film's equilibria with its two neighbouring solids. In rev-vdW-DF2's tests of this slab with Cl, CO and an adatom, a finer k-mesh than the energies' moved an energy of adsorption by up to 0.01 eV (1.1%), a wider cell (where the site was the same) by 0.006 eV (0.5%), and more held layers by 0.04 eV (3.5%), where the percentages are of those energies' mean size. The film is taken to be this form of the crystal, though it may grow in another, or be amorphous.", "method": "Plane-wave PAW DFT in our DFT code. rev-vdW-DF2 made the structures and vibrations, from starts that learned potentials proposed, and r²SCAN+rVV10, optB88-vdW and RPBE are single points on those structures. optB88-vdW is close kin to rev-vdW-DF2, so their agreement shows little. RPBE has no dispersion, so it binds large fragments too weakly, to the slab and to each other. A star marks what is adsorbed. Energies are electronic, with no zero-point energy unless they say so. PET-MAD ran with D3 dispersion. The slab is Ti24Si48, with its lowest 30 atoms held, in a cell of 1.36 nm² by 25 Å, with a dipole correction. Its k-mesh is 2×2 shifted for structures and 3×3 for energies, which are extrapolated from a Gaussian smearing of 0.2 eV. Each energy had a search for lower electronic states. rev-vdW-DF2's also tested for a magnet, and the other methods have spin only where it found one. In a bond or a structure the slab's atoms are marked (s) and the layer's (l), and z is from the slab's highest atom under the layer alone. Atoms count as bonded within 1.22 times the sum of their covalent radii plus 0.1 Å, and hollows of different stacking aren't told apart. Wavenumbers are with the slab held still, so by the reduced mass the stretch of a bond to one of its atoms is too low, by up to about half where that atom is much the lighter. The layer is held still too, so the stretch of a heavy atom's bond to one of its light atoms can be several times too low. The layer serves as the surface. Its atoms stay near their places in the lowest arrangement found in which all touch the slab, and none of the slab's moves by over about 1.8 Å. Each energy is taken against that layer alone. Whatever the equation names is added to the whole layer. Whether such a layer would form, or last at a process's temperature, isn't tested here.", "the_layer_alone_in_rev-vdW-DF2": {"copies_by_their_bonds": {"Si to 1 Si": 9, "Si to 2 Si and 1 Ti": 6, "Si to 4 Si and 2 Ti": 3, "Si to 3 Si and 2 Ti": 2, "Si to 2 Si": 1, "Si to 2 Si and 2 Ti": 1, "Si to 3 Si and 1 Ti": 1, "Si to 1 Si and 1 Ti": 1}, "contacts_of_bonding_length_between_copies": {"Si–Si": 41}, "it_rebuilds_the_face": "It moves atoms of the slab by up to about 1.1 Å."}, "known_errors": ["Against 9 binding energies of H, O and small molecules on Ru, Rh and Ir, derived from measurements, the mean absolute error was 0.33 eV (29% of the mean size) in rev-vdW-DF2, 0.49 (43%) in r²SCAN+rVV10, 0.33 (29%) in optB88-vdW and 0.29 (25%) in RPBE. In rev-vdW-DF2, all of them were too strong. RPBE's error is mostly that of NH₃ and two alkanes, which it binds too weakly or not at all. In rev-vdW-DF2, 7 differences between them of over 0.2 eV (0.61 on average) were 25% off, and 100% had the right sign. So rev-vdW-DF2 missed our pass mark (0.2 eV and 25%, with differences under 50% off and 85% right in sign). Trends between faces are barely tested. No measured case had a halogen, a precursor or a large ligand, or was on Mo or a compound.", "That check is of clean faces. Among spectators only two values were checked, water's binding among O on Ru and CO's barrier to burning among O on Rh (with 0.44 of a layer, against the measured 0.5), and the mean absolute error was 0.18 eV (20% of the mean size) in rev-vdW-DF2, 0.33 (37%) in r²SCAN+rVV10, 0.18 (21%) in optB88-vdW and 0.27 (30%) in RPBE. These are too few for a pass.", "A lower arrangement may exist. A fragment that is no step's reactant has seldom had such a start.", "Of 161 random states and tops on covered faces, a search twice as long from another seed found one lower by over 0.1 eV for 29 (18%), by 1.12 eV at most, and only a higher one for 25. It found one for 1 of the 2 that had none.", "In 14 random cases with no spin in the narrower cells, VASP's r²SCAN+rVV10 gave the saddles' heights over their two ends within 0.008 eV of this program's on average (1.0% of their mean size), and 0.04 eV at worst."], "search": "The learned potential PET-MAD relaxed 32 starts, and then 16 changes to the lowest. Another learned potential relaxed the lowest again, with more starts. DFT relaxed 3 of the proposed structures.", "reaction": "SiH4(g) → SiH* + 1.5 H2(g)", "its_energy_eV": {"covered": {"rev-vdW-DF2": -0.19, "r²SCAN+rVV10": -0.2, "optB88-vdW": -0.1, "RPBE": 0.14, "range": "0.34 eV, 216% of their mean size (0.10 eV without RPBE)", "signs": "differ, but only by RPBE's"}, "clean": {"rev-vdW-DF2": -0.17, "r²SCAN+rVV10": -0.06, "optB88-vdW": 0.01, "RPBE": 0.19}}, "rise_from_the_clean_face_eV": {"rev-vdW-DF2": -0.02, "r²SCAN+rVV10": -0.14, "optB88-vdW": -0.11, "RPBE": -0.06, "range": "0.12 eV, of values near zero (0.12 eV without RPBE)", "signs": "too near zero to tell"}, "in_rev-vdW-DF2": {"bonded": "Si to 3 Si", "bonded_on_the_clean_face": "Si to 3 Si and 2 Ti", "bonds_to_the_slab_Å": {"Si1–Si(l)": [2.35, 2.38, 2.39]}, "own_bonds_Å": {"Si1–H2": 1.5}, "bader_charge_e": 0.11, "bader_charges_e": {"Si1": 0.73, "H2": -0.61}, "work_function_eV": {"the_layer_alone": 4.54, "with_it": 4.38}, "wavenumbers_cm-1": "250 268 290 511 542 2104", "structure_Å": "Si1 0.00 0.00 3.08; H2 0.53 0.23 4.47; Si(l) 1.50 0.12 1.28; Si(l) -0.54 -2.23 2.42; Si(l) -1.76 1.31 2.17"}, "doubts": ["Some of these results are doubtful; see the notes after them."], "notes_on_the_results": {"doubts": ["SiH* moves distant atoms of the slab or the layer by up to 0.52 Å, so its energy may include a change of the face itself.", "In rev-vdW-DF2 1 of 3 starts of SiH* didn't stay as they were. The lowest of those moved an atom of the surface by 1.8 Å, 0.25 eV above the given state."]}, "run_times": ["a search for a fragment's layers with the learned potential PET-MAD (102 atoms): 2,171 s on 16 vCPUs (AMD EPYC).", "anneals by molecular dynamics, and relaxations with a learned potential, and not DFT (96 atoms): 147 s on one shared H100.", "relaxations with a learned potential, and not DFT, 2 runs (96 to 98 atoms): 1 to 8 s each on one shared H100.", "rev-vdW-DF2 relaxation of a slab in our DFT code, 8 runs (96 to 98 atoms): 78 to 172 s each on 16 vCPUs (AMD EPYC).", "rev-vdW-DF2 single point on a slab in our DFT code, with a search for lower electronic states, 6 runs (96 to 98 atoms): 18 to 548 s each on 16 vCPUs (AMD EPYC, Intel Xeon).", "a search for a fragment's poses with the learned potential PET-MAD (98 atoms): 289 s on 16 vCPUs (Intel Xeon).", "r²SCAN+rVV10 single point on a slab in our DFT code, with a search for lower electronic states, 3 runs (96 to 98 atoms): 120 to 199 s each on 16 vCPUs (AMD EPYC, Intel Xeon).", "optB88-vdW single point on a slab in our DFT code, with a search for lower electronic states, 3 runs (96 to 98 atoms): 63 to 95 s each on 16 vCPUs (AMD EPYC, Intel Xeon).", "RPBE single point on a slab in our DFT code, with a search for lower electronic states, 3 runs (96 to 98 atoms): 35 to 157 s each on 16 vCPUs (AMD EPYC, Intel Xeon).", "rev-vdW-DF2 force constants of an adsorbate by finite differences in our DFT code (98 atoms): 169 s on 16 vCPUs (AMD EPYC)."]}